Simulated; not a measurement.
{"formula": "CaSnS3", "space_group": "P2_1/c", "property": "relaxed structure and formation energy", "method": {"name": "r²SCAN+rVV10", "program": "dft"}, "notes": ["A learned potential took the relaxation's first steps, and DFT finished it. No distortion of lower symmetry was looked for, except any that an order of spins or orbitals brings, so the crystal may be unstable against one.", "The values with spin–orbit coupling rest on a further run, with no atom moved. All the others leave it out.", "The hull is built from a list of measured and predicted phases of these elements, in the same method. Most of those were relaxed by a learned potential and then loosely by DFT, which in a few left the potential's cell as it was.", "A label such as S1 counts that element's sites, in the structure's order.", "The formation energy is relative to fcc Ca, grey Sn and orthorhombic S₈.", "The gap in r²SCAN+rVV10 is typically 20 to 30% too narrow, by our tests."], "structure": {"cell": {"a": 7.243, "b": 9.998, "c": 7.241, "beta": 101.19}, "sites": [["Ca", "4e", 0.1019, 0.1062, 0.2632], ["Sn", "4e", 0.3596, 0.6926, 0.5101], ["S", "4e", 0.0933, 0.66, 0.9346], ["S", "4e", 0.2253, 0.0179, 0.937], ["S", "4e", 0.4303, 0.2189, 0.6861]], "relaxed_in": "r²SCAN+rVV10", "before_relaxation": {"source": "a calculated one from the Alexandria database", "space_group": "P2_1/c", "cell": {"a": 7.354, "b": 10.18, "c": 7.45, "beta": 97.88}, "sites": [["Ca", "4e", 0.0856, 0.0972, 0.2528], ["Sn", "4e", 0.3542, 0.6978, 0.4954], ["S", "4e", 0.0853, 0.6624, 0.9276], ["S", "4e", 0.2305, 0.015, 0.9421], ["S", "4e", 0.439, 0.2397, 0.7239]]}}, "values": {"formation_energy_eV_per_atom": -1.201, "energy_above_hull_meV_per_atom": 106, "cohesive_energy_eV_per_atom": 4.18, "band_gap_eV": 1.83, "gap_is_direct": true, "least_direct_gap_eV": 1.83, "density_g_per_cm3": 3.29, "volume_Å3_per_atom": 25.72, "magnetic_order": "none", "formation_energy_with_spin_orbit_eV_per_atom": -1.198, "band_gap_with_spin_orbit_eV": 1.83, "least_direct_gap_with_spin_orbit_eV": 1.83, "dimensions_of_bonding": 3, "is_polar": false, "nearest_neighbours_Å": {"Sn–S": 2.34, "Ca–S": 2.81}, "neighbours": {"Ca": "7 S (6 at 2.81 to 3.09 and 1 at 3.67 Å) and 1 Sn at 3.64 Å [1 more S at 4.01 Å]", "Sn": "4 S at 2.34 to 2.44 Å [SnS₄ tetrahedron, angles 98 to 118°]", "S1": "1 Sn at 2.40 Å and 3 Ca (1 at 2.88, 1 at 2.94 and 1 at 2.95 Å)", "S2": "1 Sn at 2.34 Å and 2 Ca at 2.81 and 2.82 Å", "S3": "2 Sn at 2.43 and 2.44 Å (102° apart) and 2 Ca at 3.09 and 3.67 Å"}, "shortest_distances_of_other_pairs_Å": {"Sn–Sn": 3.8}, "lowest_mixture_of_other_formulas": [{"formula": "SnS2", "space_group": "P-3m1", "share_of_atoms": 0.6, "formation_energy_eV_per_atom": -0.521, "structure_is_from": "the Materials Project"}, {"formula": "CaS", "space_group": "Fm-3m", "share_of_atoms": 0.4, "formation_energy_eV_per_atom": -2.485, "structure_is_from": "the Materials Project"}], "energy_above_that_mixture_meV_per_atom": 106}, "measured": ["Measured on CaSnS3 (orthorhombic, Pnma): band gap 1.72 eV (film)."], "notes_on_the_results": {"notes": ["Through its 7 S, Ca shares edges with 4 Ca and 2 Sn, and corners with 2 Ca and 5 Sn. Through its 4 S, Sn shares edges with 2 Ca, and corners with 5 Ca and 2 Sn (Sn–S–Sn 102°).", "Another structure of this formula, one from the Materials Project in space group Pnma, lies 58 meV per atom below the crystal. That structure has a formation energy of −1.259 eV per atom and 21.4 Å³ per atom, and is listed with 20 atoms in its primitive cell. On its own mesh of k-points, that structure's gap is 1.1 eV in r²SCAN+rVV10.", "No moments survive from a start with parallel spins.", "The band gap is direct, at Γ. The valence bands are as high at a point near k = (0.07, 0, 0.15), to within 0.01 eV. Here k is in the reciprocal axes of the conventional cell."], "on_the_method": {"known_error": "On compounds with a large volume per atom in our tests, it missed measured formation enthalpies by 0.06 eV per atom and volumes by 1.7% on average. Its competing phases and elements may have used any of our builds. Put on one zero, their energies agreed within 0.13 meV per atom in nine of ten, but about one magnetic run in fifty ended in another state."}}, "run_times": {"relaxation_and_ground_state": ["The learned potential PET-MAD, first guess at the structure, which DFT may not use (20 atoms): 7 s on 4 vCPUs (AMD EPYC).", "r²SCAN+rVV10 single point, 2 runs (20 atoms): 10 s (16 k-points, spin-polarised) and 18 s (90 k-points) on 16 vCPUs (Intel Xeon).", "r²SCAN+rVV10 single point (20 atoms, 12 k-points): 12 s on 4 vCPUs (Intel Xeon).", "r²SCAN+rVV10 relaxation (20 atoms, 16 k-points, 8 steps): 18 s on 16 vCPUs (Intel Xeon).", "r²SCAN+rVV10 single point with band energies, 4 runs (20 atoms, 20 k-points): from 6 s (bands at 10 k-points) to 18 s (bands at 64 k-points) on 16 vCPUs (Intel Xeon), summing to 44 s.", "r²SCAN+rVV10+SOC single point with band energies (20 atoms, 12 k-points, bands at 15 k-points): 26 s on 16 vCPUs (Intel Xeon).", "Together these used 32 vCPU-minutes."]}}